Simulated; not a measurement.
{"formula": "C6H11Cl2N3O10", "space_group": "P-1", "property": "orbital make-up of the electronic states", "method": {"name": "r²SCAN+rVV10, with Löwdin's projections of the states", "program": "our DFT code", "known_error": "In our tests on 61 crystals, our DFT code and VASP agreed within 0.05 eV on a centre and 1 point on a share nine times in ten, but another choice of orbitals often changes a share by 10 to 60% of itself, and typically moves a centre by 0.1 eV, or by 0.3 for an early metal's d and 0.7 for a metal's p."}, "notes": ["Our DFT code projects the states on free atoms' orbitals, made orthogonal by Löwdin's method, and our own script averages over energy, so counts and shares are approximate.", "A shell's centre is the mean energy of the middle 80% of its filled states, over all its element's atoms, and its marks are the means around their 10% and 90% points. Its count includes its share of the bonds, so a formally empty shell has one too.", "Energies are from the valence-band top, and states are counted down to −12 eV. A shell may have gaps between its marks, so its centre is a mean and needn't be a level. Weight in a distant band can pull a mark far out, and the centre too.", "The shares of the highest filled and the lowest empty state are means over any states that are degenerate with them. Those within 0.3 eV can differ, since a flatter band nearby can outweigh that state.", "The rest of the states lies in shells that aren't named, such as most elements' outer s, or in no orbital, as between the atoms.", "The remaining notes are on the crystal's structure and ground state.", "In a crystal of molecules, the gap in r²SCAN+rVV10 was typically 35 to 45% narrower than by G₀W₀ in our tests."], "caution": "Some of these results are doubtful; see the notes after them.", "values": {"filled_shells": {"C 2p": {"electrons_per_atom": 2.7, "centre_eV": -4.8, "lower_mark_eV": -10.0, "upper_mark_eV": -1.1}, "H 1s": {"electrons_per_atom": 0.5, "centre_eV": -6.45, "lower_mark_eV": -10.2, "upper_mark_eV": -3.1}, "O 2p": {"electrons_per_atom": 4.7, "centre_eV": -2.73, "lower_mark_eV": -7.2, "upper_mark_eV": -0.2}, "N 2p": {"electrons_per_atom": 3.6, "centre_eV": -6.4, "lower_mark_eV": -10.2, "upper_mark_eV": -1.0}, "Cl 3p": {"electrons_per_atom": 1.4, "centre_eV": -7.15, "lower_mark_eV": -7.7, "upper_mark_eV": -5.4}}, "shares_within_0.3_eV_of_the_valence_band_top_percent": {"O 2p": 90, "N 2p": 5, "C 2p": 4, "the rest": 1}, "shares_within_0.3_eV_of_the_conduction_band_bottom_percent": {"C 2p": 65, "N 2p": 24, "O 2p": 7, "the rest": 3}, "shares_of_the_highest_filled_state_percent": {"O 2p": 95, "C 2p": 2, "N 2p": 2, "the rest": 1}, "shares_of_the_lowest_empty_state_percent": {"C 2p": 66, "N 2p": 23, "O 2p": 6, "the rest": 4}}, "structure": {"cell": {"a": 7.251, "b": 8.244, "c": 10.907, "alpha": 81.34, "beta": 89.41, "gamma": 74.74}, "sites": [["C", "2i", 0.0458, 0.2158, 0.4859], ["C", "2i", 0.0911, 0.6761, 0.4533], ["C", "2i", 0.1297, 0.2983, 0.7105], ["C", "2i", 0.142, 0.3603, 0.8314], ["C", "2i", 0.2264, 0.1466, 0.5411], ["C", "2i", 0.27, 0.1886, 0.6545], ["H", "2i", 0.0096, 0.1871, 0.3972], ["H", "2i", 0.1494, 0.5661, 0.2959], ["H", "2i", 0.2372, 0.62, 0.487], ["H", "2i", 0.2078, 0.7618, 0.0164], ["H", "2i", 0.2173, 0.7281, 0.88], ["H", "2i", 0.2366, 0.3056, 0.0783], ["H", "2i", 0.2836, 0.4839, -0.0017], ["H", "2i", 0.3338, 0.0606, 0.495], ["H", "2i", 0.4121, 0.1366, 0.696], ["H", "2i", 0.4153, 0.1914, 0.8822], ["H", "2i", 0.4654, 0.3096, 0.0409], ["O", "2i", 0.0085, 0.468, 0.8641], ["O", "2i", 0.0847, 0.8905, 0.1284], ["O", "2i", 0.0891, 0.1661, 0.1628], ["O", "2i", 0.252, 0.9244, 0.3042], ["O", "2i", 0.2859, 0.6934, 0.9596], ["O", "2i", 0.2847, 0.6436, 0.7086], ["O", "2i", 0.3696, 0.9799, 0.1024], ["O", "2i", 0.3952, 0.4988, 0.2268], ["O", "2i", 0.4667, 0.3637, 0.4348], ["O", "2i", 0.5094, 0.802, 0.7273], ["N", "2i", 0.0449, 0.6384, 0.345], ["N", "2i", 0.3055, 0.2914, 0.8988], ["N", "2i", 0.3218, 0.3501, 0.0121], ["Cl", "2i", 0.1989, 0.9895, 0.1759], ["Cl", "2i", 0.4828, 0.6471, 0.6926]], "relaxed_in": "r²SCAN+rVV10", "starting_structure": "a measured one from the Crystallography Open Database"}, "ground_state": {"method": "r²SCAN+rVV10", "program": "our DFT code", "energy_above_hull_meV_per_atom": 677, "magnetic_order": "none"}, "notes_on_the_results": {"notes": ["What a shell has below the lowest energy that is counted, as in the 2s bands of N, O and F, is left out, so its count can be short. That limit may run through a band here, so the marks and centres of H 1s and N 2p may depend on it."]}, "run_times": {"this_property": ["Our DFT code, r²SCAN+rVV10 single point with density of states (64 atoms, 48 k-points, 336-point k-mesh for the density of states): 3.0 min on 16 vCPUs (AMD EPYC)."]}}